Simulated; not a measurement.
{"formula": "GaSe", "space_group": "P6_3mc", "property": "self-trapping of a carrier as a small polaron", "of": {"carrier": "electron"}, "method": {"name": "r²SCAN+rVV10 supercell at one k-point, searched from several distortions in PBEsol, with the carrier's self-interaction avoided by taking its energy from an orbital of the distorted, neutral cell and its forces from a run with a twentieth of it", "program": "VASP 6.6.1, with our DFT code for the permittivities", "known_error": "In 34 cases in oxides and halides, of which only three were free holes, it agreed with measurement on whether a carrier traps itself."}, "notes": ["A starting distortion around a single atom was calculated for Ga, and for no other element. A lower state may have been missed, since the starting structures covered three of the four sites of Ga.", "Only a few of the crystal's bonds and sites were distorted, so a trap elsewhere isn't ruled out.", "The remaining notes are on the crystal's structure and ground state.", "The gap in r²SCAN+rVV10 is typically 20 to 30% too narrow, by our tests."], "structure": {"cell": {"a": 3.755, "c": 32.175}, "sites": [["Ga", "2a", 0, 0, 0], ["Ga", "2a", 0, 0, 0.0756], ["Ga", "2b", "1/3", "2/3", 0.2496], ["Ga", "2b", "1/3", "2/3", 0.3252], ["Se", "2a", 0, 0, 0.2137], ["Se", "2a", 0, 0, 0.3612], ["Se", "2b", "1/3", "2/3", 0.464], ["Se", "2b", "1/3", "2/3", 0.6116]], "relaxed_in": "r²SCAN+rVV10", "starting_structure": "a measured one from the Crystallography Open Database"}, "values": {"trapping_energy_eV": 0.0}, "ground_state": {"method": "r²SCAN+rVV10", "program": "our DFT code", "energy_above_hull_meV_per_atom": 0, "magnetic_order": "none"}, "notes_on_the_results": {"notes": ["The supercell has 144 atoms, and its images lie 11.3 Å apart. In that cell, at one mean-value k-point, away from Γ, VASP relaxed four starting distortions with PBEsol, in which none bound the electron, and then the likeliest of them with r²SCAN+rVV10. In r²SCAN+rVV10, at that k-point, the undistorted cell's lowest empty orbital is 56% on Ga and 44% on Se, counting only what lies within spheres about the atoms, which would miss much of it if it is s-like.", "No self-trapped electron was found. From the likeliest starting structure it spread too far to count as localised in both functionals, even when the forces that it exerts on the atoms were artificially increased. So the trapping energy is given as 0. A large polaron, wider than the cell, isn't ruled out."]}, "run_times": {"this_property": ["Our DFT code, r²SCAN single point, 2 runs (16 atoms): 11 s (36 k-points) and 18 s (200 k-points) on 4 vCPUs (AMD EPYC).", "Our DFT code, r²SCAN single point with band energies, 2 runs (16 atoms, 36 k-points): 21 s (bands at 42 k-points) and 29 s (bands at 3 k-points) on 4 vCPUs.", "Our DFT code, r²SCAN DFPT Γ-point phonons, permittivity and Born charges with their ground state (16 atoms, 64 k-points, 288-point k-mesh for the density and further k-points of its own for the field's response): 3.0 min on 16 vCPUs (AMD EPYC).", "pydefect, finite-size charge corrections, 3 runs: 5 to 7 s each on 4 vCPUs (Intel Xeon), summing to 18 s."]}}